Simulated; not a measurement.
{"material": "AlN with Hf on 6.25% of the cation sites and compensating vacancies on 2.08% of the cation sites, as a (0001) film at -2% biaxial strain", "wanted": "its permittivity, stiffness and piezoelectric constants", "series": ["AlN with 3 Hf on cation sites and 1 cation vacancy, in a cell of 48 formula units, as a film: the strain changes", "AlN with 3 X on cation sites and 1 cation vacancy, in a cell of 48 formula units, as a film at -2% strain: the element X changes"], "method": "Plane-wave PAW DFT in our DFT code, at 0 K, in a neutral periodic cell of 48 formula units, Al44Hf3N48, with a smooth cutoff centred at 570 eV (510 in HSE06). Structures were searched with the learned potential PET-MAD, and relaxed on the forces of r²SCAN+rVV10. The cations are in one fixed quasi-random arrangement. Vacancies and guest anions are on the lowest sites that a search of the stress-free phase found. The film is a bulk cell with no surfaces, whose plane is held at this strain from the same composition's stress-free wurtzite phase (positive is tensile). Its height is free. Values in r²SCAN, PBEsol and LDA are each relaxed again in that functional, on its own lattice. Gaps are between the last filled and the first empty level on four k-points that include Γ, after a search for lower electronic states, and HSE06's are on the r²SCAN+rVV10 structures. Optical permittivities and Born charges are by perturbation theory, on k-points that our DFT code refines. The ions' harmonic response, the stiffness and the Berry phases are by finite differences on the k-point (¼, ¼, ¼).", "definitions": "Permittivities are relative and at fixed strain, stiffnesses are at fixed field, and piezoelectric constants are the proper ones. All are those of one domain, with no part from moving walls, hopping defects or a change of phase. Axis 3 is c, from a cation to the anion that it bonds along c, and the tensors are averaged about it. d33f = e33/C33 and e31f = e31 − e33·C13/C33 are a clamped film's, kt² = e33²/(e33² + ε₀·ε33·C33), and the sound speed is the longitudinal one at open circuit. Stiffnesses are the slopes of the stress in the strained state, and C13 is that of σ3. The effective polar frequency is that at which one vibration with all the Born charges' strength would give the ions' part of the permittivity. The shifts are means along axis 3, for a field or a strain along it, and linearity is tested only there. Coordinations are Hoppe's effective ones.", "known_errors": ["Mean errors of r²SCAN+rVV10 against measurements at room temperature, with marks that were set beforehand: undoped wurtzites' stiffness, 5% on 15 values (mark 10%); undoped wurtzites' piezoelectric constants, 17% on 6 values (mark 20%); undoped wurtzites' static permittivity, 8% on 5 values (mark 15%); AlScN's stiffness, 5% on 14 values (mark 10%) and 8% on 6 changes with doping (mark 50%); AlScN's piezoelectric constants e, 10% on 11 values (mark 20%) and 22% on 2 changes with doping (mark 50%); AlScN's piezoelectric constants d, 13% on 7 values (mark 30%); d33 in wurtzite alloys other than AlScN, 57% on 4 values (mark 30%), which misses; their gain in d33, 37% on 6 changes with doping (mark 50%); AlN alloys' coupling, 36% on 7 values (mark 30%) and 65% on 2 changes with doping (mark 50%), which misses; AlN alloys' sound speed, 6% on 5 values (mark 7%) and 20% on 3 changes with doping (mark 50%); AlN alloys' static permittivity, 19% on 8 values (mark 20%); wurtzites' optical permittivity, 12% on 11 values (mark 10%) and 37% on 5 changes with doping (mark 50%), which misses.", "For AlN and its alloys alone, the sizes were off by these amounts: static permittivity −35 to +15% (9 values); constants e −13 to +24% (14 values); constants d −22 to +28% (9 values); coupling −4 to +94% (7 values); stiffness −16 to +14% (19 values); optical permittivity −6 to −3% (3 values).", "Most alloys' measured values are films' or resonators', and laboratories differ by up to about half, so that error may not all be the method's. Strained films, GaN's piezoelectric constants and hosts other than AlN, GaN and ZnO weren't checked against measurements.", "Against denser k-meshes, in three alloys, the semilocal permittivities, stiffnesses and e33 moved by 0.2% at most, and the shears' e by under 2%.", "In 8 polar cells VASP, along our DFT code's patterns of shifts, differed on average by 12.6% in the ions' part of ε33, 1.2% in e33 and 0.3% in C33.", "In 12 nitride alloys, the standard deviation between two or three quasi-random arrangements was 0 to 8% in e33, 1 to 12% in d33f and 0 to 5% in ε33."], "phases": {"wurtzite": {"static_permittivity_33": {"r²SCAN+rVV10": 9.62, "r²SCAN": 9.64, "PBEsol": 10.29, "LDA": 10.04}, "static_permittivity_11": {"r²SCAN+rVV10": 8.04, "r²SCAN": 8.05, "PBEsol": 8.59, "LDA": 8.42}, "optical_permittivity_33": {"r²SCAN+rVV10": 4.6, "r²SCAN": 4.58, "PBEsol": 5.02, "LDA": 4.93}, "optical_permittivity_11": {"r²SCAN+rVV10": 4.37, "r²SCAN": 4.35, "PBEsol": 4.75, "LDA": 4.67}, "e33_C_per_m2": {"r²SCAN+rVV10": 1.28, "r²SCAN": 1.23, "PBEsol": 1.35, "LDA": 1.41}, "e31_C_per_m2": {"r²SCAN+rVV10": -0.67, "r²SCAN": -0.66, "PBEsol": -0.7, "LDA": -0.72}, "e15_C_per_m2": {"r²SCAN+rVV10": -0.47, "r²SCAN": -0.46, "PBEsol": -0.5, "LDA": -0.52}, "d33f_pm_per_V": {"r²SCAN+rVV10": 3.33, "r²SCAN": 3.2, "PBEsol": 3.8, "LDA": 3.81}, "e31f_C_per_m2": {"r²SCAN+rVV10": -1.05, "r²SCAN": -1.01, "PBEsol": -1.12, "LDA": -1.17}, "thickness_coupling_kt2_percent": {"r²SCAN+rVV10": 4.8, "r²SCAN": 4.4, "PBEsol": 5.3, "LDA": 5.7}, "C33_GPa": {"r²SCAN+rVV10": 385, "r²SCAN": 385, "PBEsol": 355, "LDA": 371}, "C11_GPa": {"r²SCAN+rVV10": 403, "r²SCAN": 402, "PBEsol": 372, "LDA": 389}, "C12_GPa": {"r²SCAN+rVV10": 167, "r²SCAN": 165, "PBEsol": 161, "LDA": 169}, "C13_GPa": {"r²SCAN+rVV10": 114, "r²SCAN": 112, "PBEsol": 112, "LDA": 119}, "C44_GPa": {"r²SCAN+rVV10": 101, "r²SCAN": 102, "PBEsol": 91, "LDA": 94}, "sound_speed_along_c_km_per_s": {"r²SCAN+rVV10": 10.06, "r²SCAN": 10.05, "PBEsol": 9.72, "LDA": 9.84}, "gap_eV": {"r²SCAN+rVV10": 3.16, "r²SCAN": 3.19, "PBEsol": 2.62, "LDA": 2.63, "HSE06": 3.96}, "lattice_constants_A": {"r²SCAN+rVV10": [3.076, 5.058], "r²SCAN": [3.079, 5.066], "PBEsol": [3.084, 5.07], "LDA": [3.06, 5.031]}, "what_explains_them_in_r²SCAN+rVV10": {"c_over_a": 1.645, "mean_u": 0.3797, "least_and_most_buckling_of_a_column_A": [0.12, 0.68], "volume_per_cation_site_A3": 20.72, "density_g_per_cm3": 3.999, "by_element": {"Al": {"coordination": 4.0, "bond_A": 1.874, "bader_charge_e": 2.5, "born_charge_11_33_e": [2.55, 2.69], "shift_against_N_pm_per_MV_per_cm": 0.2, "shift_against_N_pm_per_percent_of_strain": 0.79}, "Hf": {"coordination": 4.1, "bond_A": 2.032, "bader_charge_e": 2.33, "born_charge_11_33_e": [3.54, 3.95], "shift_against_N_pm_per_MV_per_cm": 0.31, "shift_against_N_pm_per_percent_of_strain": 1.84}, "N": {"coordination": 3.9, "bond_A": 1.88, "bader_charge_e": -2.44, "born_charge_11_33_e": [-2.56, -2.71]}}, "mean_stress_in_the_plane_GPa": -9.4, "vacancies'_and_guest_anions'_sites": [{"what": "cation vacancy", "bonded_sites": ["N", "N", "N", "N"], "nearest_dopant_A": 3.1}], "effective_polar_frequency_11_33_per_cm": [673, 607], "ions'_part_of_the_permittivity_33": {"linear": 5.02, "between fields of ±1 MV/cm": 5.02}, "with_the_ions_clamped": {"e33_C_per_m2": -0.55, "C33_GPa": 494}, "ions'_part_of_e33_C_per_m2": {"linear": 1.84, "between strains of ±0.5%": 1.84}}}}, "changes": {"from": "AlN with Hf on 6.25% of the cation sites and compensating vacancies on 2.08% of the cation sites, as a (0001) film at 0% biaxial strain", "the wurtzite phase's static permittivity along c": {"r²SCAN+rVV10": -0.4, "r²SCAN": -0.38, "PBEsol": -0.46, "LDA": -0.45, "methods_agree_on_the_sign": "yes"}, "the wurtzite phase's e33, in C/m²": {"r²SCAN+rVV10": -0.43, "r²SCAN": -0.42, "PBEsol": -0.45, "LDA": -0.46, "methods_agree_on_the_sign": "yes"}, "the wurtzite phase's d33 with its plane clamped, in pm/V": {"r²SCAN+rVV10": -1.89, "r²SCAN": -1.81, "PBEsol": -2.25, "LDA": -2.22, "methods_agree_on_the_sign": "yes"}, "the wurtzite phase's thickness coupling kt², in %": {"r²SCAN+rVV10": -4.3, "r²SCAN": -4.1, "PBEsol": -5.0, "LDA": -5.1, "methods_agree_on_the_sign": "yes"}, "the wurtzite phase's C33, in GPa": {"r²SCAN+rVV10": 58, "r²SCAN": 57, "PBEsol": 57, "LDA": 60, "methods_agree_on_the_sign": "yes"}}, "r²SCAN+rVV10_structure_of_the_wurtzite_phase": {"cell_A": [[9.227, 0.0, 0.0], [0.0, 10.654, 0.0], [0.0, 0.0, 10.117]], "fractional_positions": {"Al": "0.9994 0.0009 0.9999; 0.1659 0.2518 0.0014; 0.0025 0.1668 0.2514; 0.1651 0.4183 0.2501; 0.9956 0.9992 0.5032; 0.1642 0.2546 0.5021; 0.0015 0.1673 0.7511; 0.1625 0.4199 0.7508; 0.9995 0.5010 0.9986; 0.1653 0.7479 0.9984; 0.0043 0.6666 0.2514; 0.1634 0.9143 0.2447; 0.9981 0.4999 0.5010; 0.1613 0.7448 0.5036; 0.9913 0.6681 0.7474; 0.1605 0.9143 0.7556; 0.3328 0.9997 0.0003; 0.5015 0.2475 0.0054; 0.3304 0.1690 0.2476; 0.4973 0.4113 0.2535; 0.5036 0.2515 0.4986; 0.3305 0.1679 0.7574; 0.3320 0.5022 0.0044; 0.4968 0.7503 0.9947; 0.3276 0.6687 0.2516; 0.4996 0.9213 0.2454; 0.3292 0.5036 0.4946; 0.5038 0.7450 0.5052; 0.3297 0.6744 0.7466; 0.5045 0.9118 0.7536; 0.6685 0.9995 0.9989; 0.8350 0.2487 0.9998; 0.6689 0.1655 0.2506; 0.8389 0.4094 0.2518; 0.6726 0.9991 0.5012; 0.8347 0.2495 0.5024; 0.6701 0.1635 0.7504; 0.8366 0.4172 0.7490; 0.6715 0.4956 0.0032; 0.8366 0.7521 0.9934; 0.8382 0.9224 0.2511; 0.6722 0.5010 0.4977; 0.8324 0.7496 0.5061; 0.8329 0.9129 0.7475", "Hf": "0.3346 0.9955 0.5040; 0.5021 0.4239 0.7470; 0.6675 0.6679 0.2262", "N": "0.0025 0.0038 0.1875; 0.1660 0.2529 0.1889; 0.0020 0.1659 0.4401; 0.1645 0.4178 0.4370; 0.0016 0.0035 0.6897; 0.1683 0.2528 0.6903; 0.0021 0.1673 0.9389; 0.1681 0.4177 0.9394; 0.9988 0.5004 0.1872; 0.1658 0.7489 0.1859; 0.9981 0.6637 0.4371; 0.1557 0.9100 0.4338; 0.0001 0.4998 0.6880; 0.1609 0.7516 0.6897; 0.0002 0.6654 0.9365; 0.1657 0.9159 0.9427; 0.3302 0.0026 0.1918; 0.4997 0.2460 0.1921; 0.3325 0.1752 0.4361; 0.4988 0.4181 0.4419; 0.3301 0.0020 0.7047; 0.4988 0.2396 0.6860; 0.3335 0.1683 0.9438; 0.5005 0.4159 0.9508; 0.3342 0.5008 0.1920; 0.4804 0.7599 0.1847; 0.3313 0.6690 0.4365; 0.5132 0.9121 0.4311; 0.3192 0.5086 0.6806; 0.4802 0.7605 0.6809; 0.3319 0.6652 0.9361; 0.5007 0.9180 0.9409; 0.6686 0.0000 0.1869; 0.8361 0.2455 0.1881; 0.6680 0.1662 0.4389; 0.8365 0.4132 0.4368; 0.6664 0.0000 0.6880; 0.8357 0.2481 0.6899; 0.6668 0.1671 0.9391; 0.8353 0.4145 0.9379; 0.6684 0.4793 0.1914; 0.8529 0.7613 0.1853; 0.6682 0.6657 0.4351; 0.8342 0.9174 0.4368; 0.6789 0.4904 0.6771; 0.8436 0.7576 0.6835; 0.6670 0.6649 0.9935; 0.8341 0.9190 0.9367"}}, "run_times": ["one phase's search with PET-MAD, and its r²SCAN+rVV10 relaxations in our DFT code (95 atoms): 683 s on 4 vCPUs (AMD EPYC).", "one phase's search with PET-MAD, and its r²SCAN+rVV10 relaxations in our DFT code (95 atoms): 652 s on 8 vCPUs (AMD EPYC).", "one phase's r²SCAN+rVV10 relaxations in our DFT code as a clamped film, with starts and steps from PET-MAD (95 atoms): 659 s on 8 vCPUs (Intel Xeon).", "r²SCAN+rVV10 relaxations and responses to fields and strains, for 1 phase, in our DFT code (95 atoms): 1,591 s on 16 vCPUs (Intel Xeon).", "the phases relaxed again in r²SCAN, in our DFT code, with steps from PET-MAD (95 atoms): 68 s on 8 vCPUs (AMD EPYC).", "r²SCAN relaxations and responses to fields and strains, for 1 phase, in our DFT code (95 atoms): 578 s on 16 vCPUs (Intel Xeon).", "the phases relaxed again in PBEsol, in our DFT code, with steps from PET-MAD (95 atoms): 51 s on 8 vCPUs (AMD EPYC).", "PBEsol relaxations and responses to fields and strains, for 1 phase, in our DFT code (95 atoms): 332 s on 16 vCPUs (AMD EPYC).", "the phases relaxed again in LDA, in our DFT code, with steps from PET-MAD (95 atoms): 65 s on 8 vCPUs (Intel Xeon).", "LDA relaxations and responses to fields and strains, for 1 phase, in our DFT code (95 atoms): 473 s on 16 vCPUs (Intel Xeon).", "HSE06 single points in our DFT code, with a search for lower electronic states (95 atoms): 11 s on one H100."]}